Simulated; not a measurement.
{"formula": "AgPdAsO6", "space_group": "P-31c", "property": "dielectric response", "method": {"name": "PBEsol+U (U = 5 eV on Ag) perturbation theory, at 0 K", "program": "dft", "known_error": "In our tests of PBEsol on magnetic insulators, nearly all with a U, the electronic permittivity was typically 17% above the measured one (17 crystals, whose mean errors ran from 5 to 40%), and the static one typically 15% off, mostly too high, and at worst by about 43% (19, many measured at room temperature), but no tested crystal had a moment on a 4d or 5d metal."}, "notes": ["The remaining notes are on the crystal's structure and ground state.", "r²SCAN can choose the wrong magnetic order, or give one to a crystal that really has none."], "caution": "The crystal's structure or ground state is in some doubt; see the notes after the results.", "values": {"static_permittivity": null, "electronic_permittivity": null, "ionic_permittivity": null, "refractive_index": null, "principal_refractive_indices": null, "birefringence": null, "reflectance_below_the_gap": null, "electronic_polarisability_Å3_per_formula_unit": null, "static_permittivity_tensor": null, "electronic_permittivity_tensor": null, "born_charges_e": null, "infrared_active_frequencies_cm-1": null, "permittivity_that_each_adds": null, "other_optical_frequencies_cm-1": null, "highest_polar_longitudinal_frequency_cm-1": null}, "structure": {"cell": {"a": 5.002, "c": 9.12}, "sites": [["Ag", "2b", 0, 0, 0], ["Pd", "2c", "1/3", "2/3", 0.25], ["As", "2d", "2/3", "1/3", 0.25], ["O", "12i", 0.0197, 0.3772, 0.6353]], "relaxed_in": "r²SCAN", "starting_structure": "a calculated one from the Alexandria database"}, "ground_state": {"method": "r²SCAN", "program": "dft", "energy_above_hull_meV_per_atom": 92, "magnetic_order": "antiferromagnetic", "kind_of_order_is_decided_in_this_method": false}, "notes_on_the_results": {"notes": ["No permittivity is given. In r²SCAN the gap is under 0.3 eV, so the crystal was relaxed again in PBEsol+U, with a U of 5 eV on Ag. These results are for that crystal, and the structure that is given is the one from which it began. The new cell is 4.1% larger. In PBEsol+U the crystal has no gap, so it screens a steady field completely.", "The remaining notes are on the crystal's structure and ground state.", "The magnetic order is undecided, since the states that were compared may fill their orbitals differently.", "Without a U, the gap in r²SCAN of a compound with moments on an open d shell can be several times too narrow."]}, "run_times": {"this_property": ["PBEsol+U single point, 6 runs (18 atoms, 75 k-points, spin-polarised): 12 to 38 s each on 4 vCPUs (Intel Xeon), summing to 2.7 min.", "PBEsol+U single point (18 atoms, 600 k-points, spin-polarised): 58 s on 16 vCPUs (Intel Xeon).", "PBEsol+U search for the lowest filling of the orbitals (18 atoms, 18 k-points, spin-polarised, light settings): 49 s on 4 vCPUs (Intel Xeon).", "PBEsol+U relaxation, 2 runs (18 atoms, 256 k-points, spin-polarised, 7 steps): 25 to 26 s each on 16 vCPUs (Intel Xeon).", "PBEsol+U single point with band energies (18 atoms, 600 k-points, bands at 227 k-points, spin-polarised): 72 s on 16 vCPUs (Intel Xeon).", "Together these used 62 vCPU-minutes."]}}